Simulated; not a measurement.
{"step": "Ni(tmeda)Cl* → NiCl* + tmeda*", "abbreviations": {"tmeda": "tetramethylethylenediamine, C6H16N2"}, "face": "NiSi₂(111)", "about": "Part of a network of reactions for the thermal atomic layer deposition of NiSi2 on itself. The slab was cut from the crystal at rev-vdW-DF2's lattice (a = 5.437 Å), and is 10.9 Å thick, with its lowest 50% of atoms held and Si outermost. In rev-vdW-DF2 it had the lowest surface energy of 18 endings of 9 low-index faces that aren't polar, each in its smallest cell, at chemical potentials midway between those of the film's equilibria with its two neighbouring solids. In rev-vdW-DF2's tests of this slab with Cl, CO and an adatom, a finer k-mesh than the energies' moved an energy of adsorption by up to 0.02 eV (2.5%), a wider cell (where the site was the same) by 0.009 eV (1.1%), and more held layers by 0.01 eV (1.2%), where the percentages are of those energies' mean size.", "method": "Plane-wave PAW DFT in our DFT code. rev-vdW-DF2 made the structures and vibrations, from starts that learned potentials proposed, and r²SCAN+rVV10, optB88-vdW and RPBE are single points on those structures. optB88-vdW is close kin to rev-vdW-DF2, so their agreement shows little, and RPBE has no dispersion, so it binds large fragments too weakly. A star marks what is adsorbed. Each fragment is alone in its cell on a clean face, where a film that grows is crowded and rough. Energies are electronic, with no zero-point energy unless they say so. The slab is Ni48Si96, with its lowest 72 atoms held, in a cell of 1.54 nm² by 30 Å, with a dipole correction. Its k-mesh is 2×2 shifted for structures and 2×2 shifted for energies, which are extrapolated from a Gaussian smearing of 0.2 eV. Each energy had a search for lower electronic states. rev-vdW-DF2's also tested for a magnet, and the other methods have spin only where it found one. Wavenumbers are with the slab held still, so by the reduced mass the stretch of a bond to one of its atoms is too low, by up to about half where that atom is much the lighter. Reactants and products are each at their lowest found, and apart, from runs that aren't among those timed here. Atoms count as bonded within 1.22 times the sum of their covalent radii plus 0.1 Å, and hollows of different stacking aren't told apart.", "search": "The learned potential PET-MAD began 32 scans, and refined the lowest, which it also tried at 24 other places. Another learned potential climbed from 32 copies of the lowest tops. A second search began from a low pose of Ni(tmeda)Cl* that DFT had relaxed. DFT tried 3 of the lowest paths, and a lower one may exist. Moves between sites and conformers are taken to be faster than the step. One calculator jumped between all these structures, which is the likely cause of any warning on its trajectory's energy.", "known_errors": ["Against 15 barriers of small molecules on Ru, Rh, Ir and NiAl, derived from measurements (three are those of functionals that match molecular beams, one of them RPBE), the mean absolute error was 0.41 eV (46% of the mean size) in rev-vdW-DF2, 0.50 (55%) in r²SCAN+rVV10, 0.35 (39%) in optB88-vdW and 0.16 (18%) in RPBE. On average rev-vdW-DF2 put the 7 from the gas 0.56 eV (77%) too low, the 5 splittings on the surface 0.29 eV (31%) too low and the 3 recombinations 0.28 eV (22%) too high. In rev-vdW-DF2, 29 differences between them of over 0.2 eV (0.87 on average) were 58% off, and 86% had the right sign. So rev-vdW-DF2 missed our pass mark (0.2 eV and 25%, with differences under 50% off and 85% right in sign). RPBE met it. Trends between faces are barely tested. No measured case had a halogen, a precursor or a large ligand, or was on Mo or a silicide.", "In all 26 whole reactions that were checked against tabulated enthalpies (of metal halides, carbonyls and RuO₄), all four methods put the way from the gaseous precursor to the film too far uphill, by a mean 1.6 to 1.9 eV a molecule (47% to 57% of the mean size). Their spread doesn't show this error, and how it's shared among the steps is unknown.", "A random 162 steps were searched again on PET-MAD alone, about three times as hard and from another seed. In rev-vdW-DF2 its top was over 0.1 eV lower (about 14% of a typical barrier) in 24, and that much higher in 11. Only 10 of the lower ones were converged saddles that lead to the products, and those were at most 0.5 eV lower.", "As a test of the program alone, VASP made r²SCAN+rVV10 single points on the same structures for 1099 steps of smaller fragments without spin. Its barriers differed from our DFT code's by a mean 0.004 eV (0.6% of their mean size), and by at most 0.03."], "outcome": "The top is a saddle that was converged on DFT's forces, with a negative curvature along its mode. DFT relaxations from its two sides gave the structures before and after it. Those could stop at 0.05 eV/Å, so either may be a shelf and no true minimum.", "top_above_the_reactants_eV": {"rev-vdW-DF2": 0.69, "r²SCAN+rVV10": 0.72, "optB88-vdW": 0.74, "RPBE": 0.75, "range": "0.06 eV, 8% of their mean size (0.05 eV without RPBE)"}, "reaction_energy_eV": {"rev-vdW-DF2": -0.16, "r²SCAN+rVV10": -0.19, "optB88-vdW": -0.05, "RPBE": -0.04, "range": "0.15 eV, 136% of their mean size (0.14 eV without RPBE)", "signs": "agree"}, "rates": {"about": "By transition-state theory, at kT/h over the highest in free energy of the top and the two sides, with no tunnelling, diffusion or count of equivalent paths. Where two fragments meet, a constant is per site, and is to be multiplied by both coverages. The adsorbate's atoms vibrate harmonically on a rigid slab, with imaginary modes and those under 50 cm⁻¹ raised to that, which understates the entropy of what is loosely bound.", "°C": [200, 300, 400], "forward": {"rev-vdW-DF2_zero_point_change_to_the_top_eV": -0.02, "rev-vdW-DF2_prefactor_over_the_top_at_300_°C_per_s": "3.6e+12", "log10_rate_constant_per_s": {"rev-vdW-DF2": [5.4, 6.7, 7.6], "r²SCAN+rVV10": [5.1, 6.4, 7.3], "optB88-vdW": [4.9, 6.3, 7.2], "RPBE": [4.8, 6.2, 7.2], "range": [0.6, 0.5, 0.4], "range_without_RPBE": [0.5, 0.4, 0.4]}}, "backward": {"rev-vdW-DF2_zero_point_change_to_the_top_eV": -0.01, "rev-vdW-DF2_prefactor_over_the_top_at_300_°C_per_s": "4.2e+12", "log10_rate_constant_per_s": {"rev-vdW-DF2": [3.7, 5.3, 6.4], "r²SCAN+rVV10": [3.0, 4.7, 5.9], "optB88-vdW": [4.4, 5.8, 6.8], "RPBE": [4.3, 5.8, 6.8], "range": [1.4, 1.1, 0.9], "range_without_RPBE": [1.4, 1.1, 0.9]}}}, "in_rev-vdW-DF2": {"apart": {"Ni(tmeda)Cl*": "Ni to 1 Ni and 2 Si; N to 1 Si; Cl to 1 Si", "NiCl*": "Ni to 3 Ni and 4 Si; Cl to 1 Si", "tmeda*": "N to 1 Si (×2)"}, "along_the_path": {"before": {"eV_against_the_top_on_the_structures_mesh": -0.06, "parting_Ni1–N17_Å": 2.15, "bonded": "Ni to 1 Ni and 2 Si; N to 1 Si; Cl to 1 Si"}, "top": {"eV_against_the_top_on_the_structures_mesh": 0.0, "parting_Ni1–N17_Å": 2.36, "bonded": "Ni to 1 Ni and 3 Si; N to 1 Si; Cl to 1 Si"}, "after": {"eV_against_the_top_on_the_structures_mesh": -0.6, "parting_Ni1–N17_Å": 4.68, "bonded": "Ni to 3 Ni and 4 Si; N to 1 Si; Cl to 1 Si"}}, "at_the_top": {"bonds_to_the_slab_Å": {"Ni1–Si(s)": [2.23, 2.34, 2.65], "Ni1–Ni(s)": [2.52], "N6–Si(s)": [2.18], "Cl26–Si(s)": [2.26]}, "own_bonds_Å": {"C2–N6": 1.48, "N6–C7": 1.49, "N6–C11": 1.5, "C11–C14": 1.52, "C14–N17": 1.49, "N17–C18": 1.47, "N17–C22": 1.48, "Ni1–Cl26": 2.41}, "bader_charge_e": -0.54, "bader_charges_e": {"Ni1": 0.09, "C2": 0.26, "N6": -1.05, "C7": 0.26, "C11": 0.28, "C14": 0.3, "N17": -0.93, "C18": 0.31, "C22": 0.29, "Cl26": -0.68}, "work_function_eV": {"clean": 4.74, "with_it": 3.53}, "d_band_centre_of_the_bonded_atoms_when_clean_eV": -2.66, "largest_move_of_a_slab_atom_Å": 0.11, "wavenumbers_cm-1": "61i 49 74 79 86 101 120 133 139 178 180 192 201 227 227 245 263 284 297 313 340 366 417 437 447 462 579 732 773 889 906 951 994 1000 1022 1073 1077 1102 1121 1139 1163 1175 1210 1226 1278 1331 1370 1373 1379 1386 1403 1408 1417 1418 1427 1428 1434 1437 1443 1448 1454 1462 2835 2865 2873 2904 2907 2923 2947 2976 2981 2986 2998 3007 3009 3037 3045 3075", "structure_Å": "Ni1 0.00 0.00 1.14; C2 -0.19 3.36 2.63; H3 0.16 2.34 2.38; H4 -0.05 3.56 3.70; H5 0.39 4.08 2.05; N6 -1.62 3.49 2.27; C7 -2.06 4.87 2.64; H8 -1.38 5.60 2.18; H9 -3.08 5.04 2.27; H10 -2.03 4.98 3.74; C11 -2.48 2.56 3.08; H12 -3.51 2.91 2.92; H13 -2.23 2.76 4.14; C14 -2.54 1.06 2.82; H15 -3.37 0.74 3.50; H16 -2.91 0.87 1.80; N17 -1.39 0.16 3.05; C18 -0.68 0.44 4.31; H19 -1.37 0.41 5.17; H20 0.09 -0.33 4.45; H21 -0.19 1.42 4.28; C22 -1.95 -1.21 3.16; H23 -2.57 -1.43 2.28; H24 -2.58 -1.29 4.07; H25 -1.13 -1.94 3.21; Cl26 1.38 -1.70 2.15; Si(s) 0.47 -0.41 -1.44; Ni(s) -0.69 1.52 -0.76; Si(s) -1.81 -0.43 -0.10; Si(s) 1.53 1.43 0.09; Si(s) -1.77 3.39 0.10; Si(s) 1.56 -2.31 -0.02"}}, "notes": ["Whatever has over nine atoms other than H is in a wider cell than the rest. Each energy is taken against its own cell's clean slab."], "run_times": ["a search for a fragment's poses with the learned potential PET-MAD (170 atoms): 1,598 s on 16 vCPUs (AMD EPYC).", "a search for a step's saddles with the learned potential PET-MAD, 2 runs (170 atoms): 5,760 to 6,656 s each on 16 vCPUs (Intel Xeon).", "rev-vdW-DF2 search for a saddle and its ends in our DFT code, with the learned potential PET-MAD choosing the steps, 3 runs (170 atoms): 1,415 to 5,215 s each on 16 vCPUs (AMD EPYC, Intel Xeon).", "rev-vdW-DF2 relaxation of a slab in our DFT code (144 atoms): 56 s on 16 vCPUs (AMD EPYC).", "rev-vdW-DF2 single point on a slab in our DFT code, with a search for lower electronic states, 3 runs (144 to 170 atoms): 43 to 505 s each on 16 vCPUs (AMD EPYC).", "r²SCAN+rVV10 single point on a slab in our DFT code, with a search for lower electronic states, 2 runs (144 to 170 atoms): 229 to 810 s each on 16 vCPUs (AMD EPYC, Intel Xeon).", "optB88-vdW single point on a slab in our DFT code, with a search for lower electronic states, 2 runs (144 to 170 atoms): 49 to 78 s each on 16 vCPUs (AMD EPYC).", "RPBE single point on a slab in our DFT code, with a search for lower electronic states, 2 runs (144 to 170 atoms): 35 to 77 s each on 16 vCPUs (AMD EPYC).", "searches for saddles and their ends with a learned potential, and not DFT (170 atoms): 38 s on one shared H100.", "rev-vdW-DF2 relaxation of a held top in our DFT code, with the learned potential PET-MAD choosing the steps (170 atoms): 281 s on 16 vCPUs (Intel Xeon).", "rev-vdW-DF2 force constants of an adsorbate by finite differences in our DFT code, 5 runs (170 atoms): 1,038 to 3,455 s each on 16 vCPUs (AMD EPYC, Intel Xeon)."]}